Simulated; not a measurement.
{"formula": "Sr5Rh", "space_group": "Pmma", "property": "Bader charges", "method": {"name": "r²SCAN, with Bader's analysis of the density", "program": "our DFT code", "known_error": "In our tests on over 100 crystals, our DFT code's and VASP's mean charges of an element differed by 0.01 e in the median, and by about 0.3 e at most, in perchlorates, where our DFT code's match a calculation with all the electrons."}, "notes": ["Sites are numbered by element in the order of the structure's list, and are given only where an element's atoms differ by 0.05 e or more.", "A Bader charge is not an oxidation state: in a salt it's usually smaller, and in an alloy it also counts how the atoms share the space.", "Our own script averages the atoms' charges, and gives any maximum of the density on a bond between two like atoms of a non-metal or metalloid to those atoms.", "Electrons between the atoms, as in an electride, count as an atom's unless the density has a maximum there."], "caution": "The crystal's structure or ground state is in some doubt; see the notes after the results.", "structure": {"cell": {"a": 11.735, "b": 4.465, "c": 10.037}, "sites": [["Sr", "2a", 0, 0, 0], ["Sr", "2e", 0.25, 0, 0.3837], ["Sr", "2f", 0.25, 0.5, 0.0295], ["Sr", "4j", 0.09, 0.5, 0.6924], ["Rh", "2e", 0.25, 0, 0.8266]], "relaxed_in": "r²SCAN", "starting_structure": "a calculated one from the Alexandria database"}, "values": {"mean_charges_e": {"Sr": 0.58, "Rh": -2.72}, "charges_of_unlike_sites_e": {"Sr1": 0.11, "Sr2": 0.35, "Sr3": 0.72, "Sr4": 0.85}, "mean_basin_volumes_Å3": {"Sr": 40.7, "Rh": 55.5}, "electrons_outside_the_atoms_per_formula_unit": 0.16}, "ground_state": {"method": "r²SCAN", "program": "our DFT code", "energy_above_hull_meV_per_atom": 70, "magnetic_order": "none"}, "notes_on_the_results": {"notes": ["The density has maxima away from the nuclei, whose 0.16 electrons per formula unit belong to no atom.", "The remaining notes are on the crystal's structure and ground state.", "Another structure of this formula, one built by analogy with a form of Ca₅Rh, in space group Pnma, lies 39 meV per atom below the crystal."]}, "run_times": {"this_property": ["Our DFT code, r²SCAN single point with Bader charges (12 atoms, 192 k-points): 28 s on 16 vCPUs (Intel Xeon)."]}}